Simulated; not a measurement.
{"step": "Al(N(CH3)2)3* → Al(N(CH3)2)2* + N(CH3)2*", "covered_by": "CO*, 10 in the cell, or 6.2 a nm²", "face": "RuAl(100)", "about": "Part of a network of reactions for the thermal atomic layer deposition of RuAl on itself. The slab was cut from the crystal at rev-vdW-DF2's lattice (a = 2.993 Å), and is 8.8 Å thick, with its lowest 57% of atoms held and Al outermost. In rev-vdW-DF2 it had the lowest surface energy of 8 endings of 5 low-index faces that aren't polar, each in its smallest cell, at chemical potentials midway between those of the film's equilibria with its two neighbouring solids. In rev-vdW-DF2's tests of this slab with Cl, CO and an adatom, a finer k-mesh than the energies' moved an energy of adsorption by up to 0.02 eV (0.9%), a wider cell (where the site was the same) by 0.02 eV (0.9%), and more held layers by 0.02 eV (1.2%), where the percentages are of those energies' mean size.", "method": "Plane-wave PAW DFT in our DFT code. rev-vdW-DF2 made the structures and vibrations, from starts that learned potentials proposed, and r²SCAN+rVV10, optB88-vdW and RPBE are single points on those structures. optB88-vdW is close kin to rev-vdW-DF2, so their agreement shows little. RPBE has no dispersion, so it binds large fragments too weakly, to the slab and to each other. A star marks what is adsorbed. Energies are electronic, with no zero-point energy unless they say so. PET-MAD ran with D3 dispersion. The slab is Al72Ru54, with its lowest 72 atoms held, in a cell of 1.61 nm² by 30 Å, with a dipole correction. Its k-mesh is 2×2 shifted for structures and 3×3 for energies, which are extrapolated from a Gaussian smearing of 0.2 eV. Each energy had a search for lower electronic states. rev-vdW-DF2's also tested for a magnet, and the other methods have spin only where it found one. In a bond or a structure the slab's atoms are marked (s) and the layer's (l), and z is from the slab's highest atom under the layer alone. Atoms count as bonded within 1.22 times the sum of their covalent radii plus 0.1 Å, and hollows of different stacking aren't told apart. Wavenumbers are with the slab held still, so by the reduced mass the stretch of a bond to one of its atoms is too low, by up to about half where that atom is much the lighter. The layer is held still too, so the stretch of a heavy atom's bond to one of its light atoms can be several times too low. The layer's copies are spectators, and whatever the equation names is added to them. Every structure has that same count, which stay whole on the slab but are arranged anew, and its energy is taken against the layer alone, as its own search arranged it, which needn't be the lowest way. What is added can squeeze the spectators into the rest of a small cell, which can cost more than on a wide face at this coverage. Only a metal atom that is added, bare or in a complex, may bond to spectators, and not if one of its ligands is their like. Any other bond to one counts as another species, and so as another step. Whether such a layer would form, or last at a process's temperature, isn't tested here. Each reactant and product is at its lowest found, in a cell of its own with the whole layer. But Al(N(CH3)2)3* was sought by landing the free molecule, so a lower form may lie behind a barrier. A path may pass through such a form, and the values still count from the given one.", "the_layer_alone_in_rev-vdW-DF2": {"copies_by_their_bonds": {"C to 1 Al": 10}}, "search": "The learned potential PET-MAD began 18 scans and 40 guesses with the bonds half made, tried tops in 64 further arrangements of the spectators, and refined the lowest.", "known_errors": ["Against 15 barriers of small molecules on Ru, Rh, Ir and NiAl, derived from measurements (three are those of functionals that match molecular beams, one of them RPBE), the mean absolute error was 0.41 eV (46% of the mean size) in rev-vdW-DF2, 0.50 (55%) in r²SCAN+rVV10, 0.35 (39%) in optB88-vdW and 0.16 (18%) in RPBE. On average rev-vdW-DF2 put the 7 from the gas 0.56 eV (77%) too low, the 5 splittings on the surface 0.29 eV (31%) too low and the 3 recombinations 0.28 eV (22%) too high. In rev-vdW-DF2, 29 differences between them of over 0.2 eV (0.87 on average) were 58% off, and 86% had the right sign. So rev-vdW-DF2 missed our pass mark (0.2 eV and 25%, with differences under 50% off and 85% right in sign). RPBE met it. Trends between faces are barely tested. No measured case had a halogen, a precursor or a large ligand, or was on Mo or a silicide.", "In all 26 whole reactions that were checked against tabulated enthalpies (of metal halides, carbonyls and RuO₄), all four methods put the way from the gaseous precursor to the film too far uphill, by a mean 1.6 to 1.9 eV a molecule (47% to 57% of the mean size). Their spread doesn't show this error, and how it's shared among the steps is unknown.", "That check is of clean faces. Among spectators only two values were checked, water's binding among O on Ru and CO's barrier to burning among O on Rh (with 0.44 of a layer, against the measured 0.5), and the mean absolute error was 0.18 eV (20% of the mean size) in rev-vdW-DF2, 0.33 (37%) in r²SCAN+rVV10, 0.18 (21%) in optB88-vdW and 0.27 (30%) in RPBE. These are too few for a pass.", "A lower arrangement may exist. A fragment that is no step's reactant has seldom had such a start.", "Of 161 random states and tops on covered faces, a search twice as long from another seed found one lower by over 0.1 eV for 29 (18%), by 1.12 eV at most, and only a higher one for 25. It found one for 1 of the 2 that had none.", "In 14 random cases with no spin in the narrower cells, VASP's r²SCAN+rVV10 gave the saddles' heights over their two ends within 0.008 eV of this program's on average (1.0% of their mean size), and 0.04 eV at worst."], "outcome": "Its barrier is unknown, which doesn't show that the step is slow. At the top that was found, a spectator had reacted or been pushed off, or an atom of the slab had left its site. That may mean that the layer leaves it no room or reacts with it, or only that the search failed.", "notes": ["Al(N(CH3)2)3* is bound differently on the clean face (Al to 4 Al and 1 Ru; N to 1 Al (×2)), so the two faces' values are of unlike states."], "doubts": ["Some of these results are doubtful; see the notes after them."], "notes_on_the_results": {"doubts": ["In rev-vdW-DF2 4 of 5 starts of Al(N(CH3)2)3* didn't stay as they were. The lowest of those bonded to a spectator, or changed or pushed off one, 3.15 eV below the given state, which may be short-lived."]}, "run_times": ["a search for a fragment's layers with the learned potential PET-MAD (178 atoms): 6,354 s on 16 vCPUs (Intel Xeon).", "anneals by molecular dynamics, and relaxations with a learned potential, and not DFT (146 atoms): 112 s on one shared H100.", "relaxations with a learned potential, and not DFT (146 atoms): 2 s on one shared H100.", "rev-vdW-DF2 relaxation of a slab in our DFT code, 4 runs (146 atoms): 396 to 846 s each on 16 vCPUs (AMD EPYC, Intel Xeon).", "rev-vdW-DF2 single point on a slab in our DFT code, with a search for lower electronic states, 4 runs (146 to 174 atoms): 233 to 2,319 s each on 16 vCPUs (AMD EPYC, Intel Xeon).", "a search for a fragment's poses with the learned potential PET-MAD (154 atoms): 1,726 s on 16 vCPUs (AMD EPYC).", "a search for a step's saddles with the learned potential PET-MAD, 2 runs (154 to 174 atoms): 1,851 to 2,973 s each on 16 vCPUs (AMD EPYC, Intel Xeon).", "a search for a fragment's poses among spectators with the learned potential PET-MAD (174 atoms): 1,801 s on 16 vCPUs (AMD EPYC).", "rev-vdW-DF2 search for a saddle and its ends in our DFT code, with the learned potential PET-MAD choosing the steps (174 atoms): 4,558 s on 16 vCPUs (Intel Xeon).", "r²SCAN+rVV10 single point on a slab in our DFT code, with a search for lower electronic states, 2 runs (146 to 174 atoms): 408 to 482 s each on 16 vCPUs (Intel Xeon).", "optB88-vdW single point on a slab in our DFT code, with a search for lower electronic states, 2 runs (146 to 174 atoms): 110 to 370 s each on 16 vCPUs (Intel Xeon).", "RPBE single point on a slab in our DFT code, with a search for lower electronic states, 2 runs (146 to 174 atoms): 97 to 202 s each on 16 vCPUs (Intel Xeon).", "rev-vdW-DF2 force constants of an adsorbate by finite differences in our DFT code, 5 runs (174 atoms): 928 to 2,070 s each on 16 vCPUs (AMD EPYC, Intel Xeon)."]}